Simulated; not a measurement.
{"property": "hyperfine couplings of a paramagnetic defect, as ESR and ENDOR would see them", "host": "polar orthorhombic HfO₂", "formula": "HfO2", "defect": "an interstitial H next to an interstitial H", "symbol": "H_i–H_i", "charge": 1, "spin_S": "1/2", "method": "Every coupling is calculated by DFT, and not measured, in the plane-wave PAW program VASP 6.6.1 (a patched build), with the tensors as in Szász, Hornos, Marsman and Gali (Phys. Rev. B 88, 075202). Each is under its method's name: the screened hybrid HSE06; DD-PBE0, an unscreened hybrid with a share of 1/ε∞ = 0.212 of exact exchange (with ε∞ from r²SCAN in our DFT code); the meta-GGA r²SCAN; or the GGA PBEsol. With less exact exchange a trapped carrier tends to spread further. The cell has 144 sites, on r²SCAN's lattice from our DFT code, with the Γ point alone, a cutoff of 400 eV and the PAW files H, Hf_sv and O. The starting structure and the spin came from an earlier search over sites, shapes and spins, in r²SCAN and HSE06 in our DFT code. HSE06 relaxed it at that spin, aiming at forces under 0.05 eV/Å. Each method was then made self-consistent at that one structure and spin, from HSE06's orbitals. The contact term includes VASP's perturbative term for the core's polarisation at O, which VASP finds with a GGA's potential in every method. It leaves out the frozen core's polarisation at Hf. No quadrupole coupling is given for Hf, as the field gradient there depends too much on the PAW file or on spin–orbit coupling. The calculation is scalar-relativistic, with no spin–orbit coupling, and so has no g shift and no orbital term. It has no vibrations either. Nuclear spins, moments and abundances are from EasySpin's table, after Stone (IAEA INDC(NDS)-0658 and 0650).", "lab_check": "Couplings of a host's own d metal, or of a guest like it, with spin in its d shell are hardly checked, and may be as poor as those of other transition metals. For transition-metal guests' own nuclei, the method missed its check against 28 measured couplings: HSE06's median error in a coupling's size was 39%, with 8 within 30%. DD-PBE0's was 39%, r²SCAN's 51% and PBEsol's 48%. Even the 16 d³ and d⁵ ions of V to Fe, which have little orbital moment, were all too small in size in HSE06, by 30 to 57%. The 5 d⁷ and d⁸ ions of Co, Ni and Cu, whose orbital term is left out, were all too large, by 15 to 216%. For nuclei other than transition-metal guests' own, the method passed its check against 73 measured couplings of 45 centres: HSE06's median error in a coupling's size was 7%, with 65 within 30%. DD-PBE0's was 7%, r²SCAN's 10% and PBEsol's 19%. HSE06's median error in 16 measured quadrupole couplings' sizes was 8%, and 58 of 71 centres had the point group of their source's model. Signs weren't checked, and many of the measured values were read from abstracts or from others' tables. Another 8 measured centres have no finished calculation.", "known_error": "In tests in HSE06 on a few centres, the largest coupling of the atom with the most spin changed by up to 7% in a cell twice as large (5 centres, in SiC, AlN, Si₃N₄ and HfO₂), by up to 3% with a higher cutoff and finer grids (9 centres), and by under 1% when relaxed further (10). In the first two of those tests, weaker couplings changed by up to 11% and 6%. All of those were at the Γ point. For five more centres in smaller cells of InGaZnO₄, In₂O₃ and ZnO, three of them at a mean-value point, the higher cutoff and finer grids changed none by over 4%. In narrower gaps the spin reaches further, and the errors are larger: for Se⁺ in Si, in PBEsol, 512 sites on a mesh changed the nearest Si's coupling by about 20%, and a weaker one by over a factor of two. Each PAW file was tested on a few small radicals or free ions, against all-electron X2C in PySCF in the same functional, with the coupling's operator by our own code. Each isotope below has VASP's error in a for the worst test with s-like spin, and for the worst with pure p or d spin, whose a comes from polarisation alone, where there was such a test. Those errors are percentages of the all-electron HSE06 value, and a positive one lies on the side away from zero. With p or d spin, much of r²SCAN's and PBEsol's difference from HSE06 in a is this error in the core's treatment, so b and the atoms' spins compare the functionals more fairly. The field gradients weren't tested in that way. Quadrupole couplings of B, Zn, Ga, Ge and In may be somewhat off. Searching 61 defects again, with three times the random moves, found a lower state at 7 of their 183 stable charges (4%).", "definitions": "Couplings are for H = S·A·I, with the state's whole spin S, and include the sign of the isotope's magnetic moment. The isotropic part a is the contact term. The axial part b is half of the dipolar principal value of largest size, so an axial tensor has a + 2b along its axis and a − b across it. At g = 2, 28.0 MHz splits a line by 1 mT. Vzz is the electric field gradient's principal value of largest size, and η is |Vxx − Vyy|/|Vzz|. In the methods other than HSE06, b and Vzz are from the principal values whose axes lie nearest to HSE06's. An atom's spin is the net spin, in electrons, of all the space that is nearer to it than to any other atom, so a vacancy's is shared among its neighbours. The parts by angular momentum are those within its PAW sphere, which misses much of a diffuse orbital and can take in some of a neighbour's. Places are in Å from the defect's middle. They and the axes are in the Cartesian frame of the primitive cell below. A small v is a vacancy.", "notes": ["In the search this charge was never the lowest, at any Fermi level in the gap, so it would be seen only out of equilibrium, as after light or irradiation.", "Spin lies in the d shell of Hf. Except in high-spin d⁵ and octahedral d³, the missing orbital term can change its couplings by up to a factor of three, or even their sign.", "In the search for starts this host's cell held electrons even around isovalent Zr, so a weakly held electron may be partly the host's own."], "structure_in_HSE06": {"in_words": "One H lies between the sites, with 1 O at 1.04 Å. One H lies between the sites, with 1 O at 0.97 Å. Those two atoms are 2.90 Å apart.", "atoms_as_element_x_y_z_spin": ["H 0.06 -0.91 -1.12 0.27", "H -0.06 0.91 1.12 0.00", "O -0.80 0.39 0.76 0.01", "O 0.46 -0.27 -1.84 0.10", "O 0.99 2.30 0.17 0.00", "O 1.76 -0.39 0.74 0.03", "Hf 2.31 -1.39 -1.03 0.08", "O -1.40 -2.28 -2.38 0.01", "O 1.21 -2.64 -2.37 0.01", "Hf -0.42 1.54 -1.20 0.01", "Hf 0.07 -1.53 1.39 0.20", "O 1.22 2.31 2.68 0.00", "O 0.52 -0.35 3.20 0.00", "O -1.60 -2.34 0.18 0.04", "O -1.61 2.69 0.14 0.00", "O -2.09 0.40 -1.77 0.00", "Hf -0.04 -1.37 -3.71 0.01", "O 1.17 -2.93 0.21 0.07", "Hf -2.71 1.38 1.46 0.00", "O -1.40 2.68 2.68 0.00", "Hf 2.65 1.32 1.45 0.01", "Hf -0.34 -3.65 -1.10 0.05", "Hf -0.01 3.73 1.46 0.00", "Hf -0.36 1.31 3.98 0.00"]}, "spin_on_all_atoms_by_element": {"HSE06": {"H": 0.28, "Hf": 0.4, "O": 0.32}, "DD-PBE0": {"H": 0.28, "Hf": 0.4, "O": 0.33}, "r²SCAN": {"H": 0.27, "Hf": 0.4, "O": 0.33}, "PBEsol": {"H": 0.25, "Hf": 0.42, "O": 0.33}}, "isotopes": {"¹H": {"I": "1/2", "γ/2π_MHz/T": 42.577, "natural_abundance_percent": 99.9885, "tests_on_radicals": {"with s-like spin": {"all_electron_a_in_HSE06_MHz": 1440, "VASP's_error_percent": {"HSE06": 0, "r²SCAN": 1, "PBEsol": 0}}}}, "¹⁷O": {"I": "5/2", "γ/2π_MHz/T": -5.774, "Q_barn": -0.0256, "natural_abundance_percent": 0.038, "tests_on_radicals": {"with s-like spin": {"all_electron_a_in_HSE06_MHz": -275, "VASP's_error_percent": {"HSE06": 3, "r²SCAN": 15, "PBEsol": 6}}, "with pure p spin": {"all_electron_a_in_HSE06_MHz": -58.8, "VASP's_error_percent": {"HSE06": 5, "r²SCAN": 69, "PBEsol": 19}}, "VASP's_error_in_b_in_HSE06_percent": 2}}, "¹⁷⁷Hf": {"I": "7/2", "γ/2π_MHz/T": 1.728, "Q_barn": 3.37, "natural_abundance_percent": 18.6, "tests_on_radicals": {"with pure d spin": "none", "with s-like spin": {"all_electron_a_in_HSE06_MHz": 511, "VASP's_error_percent": {"HSE06": 10, "r²SCAN": 10, "PBEsol": 12}}, "VASP's_error_in_b_in_HSE06_percent": -7}}}, "about_the_shells": "No symmetry was imposed on the runs. The approximate point group has those of the crystal's operations that keep the nearby atoms within 0.07 Å (0.2 Å in a flexible network, if its bonds match), and the main spins and their couplings within 15%, in HSE06 or on a mesh if one was run. Spins and tensors are averaged over it, since the supercell and its k-point often have less symmetry than the defect. Where they split like nuclei by more than that, the group found is too low. A shell is the nuclei of one element that lie about as far from the defect's middle and whose principal values match within about 5% of the largest, by symmetry or by chance. Its values are their mean, and its place, neighbours and axis are those of one of them. Only the defect's own atoms, those with the most spin and the most strongly coupled are given, and none that lies nearly as close to the defect's image in the next cell. The values are for one frozen structure, whose spin can be gathered on fewer atoms than ESR finds. A real centre that hops or tunnels between like distortions shows their average, and one on another of the host's sites may differ.", "approximate_point_group": "C1", "shells": [{"nucleus": "¹H", "count": 1, "role": "the defect's own and the one with the most spin in HSE06", "place_Å": "0.06 -0.91 -1.12", "neighbours": "1 O at 1.04 Å and 2 Hf at 2.30 to 2.50 Å", "spin_on_each_atom": {"HSE06": 0.274, "DD-PBE0": 0.272, "r²SCAN": 0.267, "PBEsol": 0.247}, "spin_in_its_sphere_in_HSE06": {"s": 0.013, "p": 0.017}, "isotropic_a_MHz": {"HSE06": 44.7, "DD-PBE0": 47.2, "r²SCAN": 61.7, "PBEsol": 57.5}, "axial_b_MHz": {"HSE06": 21.8, "DD-PBE0": 21.4, "r²SCAN": 22.0, "PBEsol": 18.0}, "principal_values_in_HSE06_MHz": [88.3, 25.0, 20.9], "axis_of_b_in_HSE06": "-0.08 -0.63 0.77"}, {"nucleus": "¹H", "count": 1, "role": "the defect's own", "place_Å": "-0.06 0.91 1.12", "from_the_nearest_atom_with_the_most_spin_Å": 2.9, "neighbours": "1 O at 0.97 Å and 2 Hf at 2.44 to 2.45 Å", "spin_on_each_atom": {"HSE06": 0.003, "DD-PBE0": 0.003, "r²SCAN": 0.002, "PBEsol": 0.003}, "isotropic_a_MHz": {"HSE06": -0.02, "DD-PBE0": -0.02, "r²SCAN": -0.14, "PBEsol": -0.17}, "axial_b_MHz": {"HSE06": 2.05, "DD-PBE0": 2.02, "r²SCAN": 1.97, "PBEsol": 1.82}, "principal_values_in_HSE06_MHz": [4.08, -2.28, -1.84], "axis_of_b_in_HSE06": "-0.13 0.89 0.43"}, {"nucleus": "¹⁷O", "count": 1, "place_Å": "0.45 -0.27 -1.84", "from_the_nearest_atom_with_the_most_spin_Å": 1.04, "neighbours": "1 H at 1.04 Å and 3 Hf at 2.11 to 2.32 Å", "spin_on_each_atom": {"HSE06": 0.099, "DD-PBE0": 0.098, "r²SCAN": 0.099, "PBEsol": 0.087}, "spin_in_its_sphere_in_HSE06": {"s": 0.012, "p": 0.072}, "isotropic_a_MHz": {"HSE06": -109, "DD-PBE0": -108, "r²SCAN": -111, "PBEsol": -94.9}, "core's_part_of_a_in_HSE06_MHz": 11.6, "axial_b_MHz": {"HSE06": -15.7, "DD-PBE0": -15.6, "r²SCAN": -15.5, "PBEsol": -13.5}, "principal_values_in_HSE06_MHz": [-140, -93.3, -92.8], "axis_of_b_in_HSE06": "-0.28 -0.63 0.72", "quadrupole_coupling_eQVzz/h_MHz": {"HSE06": -5.43, "DD-PBE0": -5.44, "r²SCAN": -5.57, "PBEsol": -5.21}, "η_in_HSE06": 0.27}, {"nucleus": "¹⁷⁷Hf", "count": 1, "place_Å": "2.66 -3.75 1.45", "from_the_nearest_atom_with_the_most_spin_Å": 4.63, "neighbours": "7 O at 2.05 to 2.22 Å", "spin_on_each_atom": {"HSE06": 0.013, "DD-PBE0": 0.013, "r²SCAN": 0.014, "PBEsol": 0.016}, "spin_in_its_sphere_in_HSE06": {"s": 0.001, "p": 0.001, "d": 0.011}, "isotropic_a_MHz": {"HSE06": 34.9, "DD-PBE0": 35.5, "r²SCAN": 33.3, "PBEsol": 38.1}, "axial_b_MHz": {"HSE06": 0.94, "DD-PBE0": 0.96, "r²SCAN": 0.86, "PBEsol": 1.02}, "principal_values_in_HSE06_MHz": [36.8, 34.7, 33.2], "axis_of_b_in_HSE06": "0.79 -0.36 0.49"}, {"nucleus": "¹⁷O", "count": 1, "place_Å": "1.17 -2.93 0.21", "from_the_nearest_atom_with_the_most_spin_Å": 2.66, "neighbours": "4 Hf at 2.11 to 2.29 Å", "spin_on_each_atom": {"HSE06": 0.072, "DD-PBE0": 0.072, "r²SCAN": 0.071, "PBEsol": 0.07}, "spin_in_its_sphere_in_HSE06": {"s": 0.002, "p": 0.034}, "isotropic_a_MHz": {"HSE06": -18.8, "DD-PBE0": -18.3, "r²SCAN": -23.7, "PBEsol": -13.0}, "core's_part_of_a_in_HSE06_MHz": 6.03, "axial_b_MHz": {"HSE06": -8.45, "DD-PBE0": -8.44, "r²SCAN": -8.61, "PBEsol": -7.93}, "principal_values_in_HSE06_MHz": [-35.7, -10.6, -10.2], "axis_of_b_in_HSE06": "-0.35 0.74 -0.57", "quadrupole_coupling_eQVzz/h_MHz": {"HSE06": 1.06, "DD-PBE0": 1.04, "r²SCAN": 1.02, "PBEsol": 0.91}, "η_in_HSE06": 0.81}, {"nucleus": "¹⁷⁷Hf", "count": 1, "place_Å": "-2.63 -3.70 1.44", "from_the_nearest_atom_with_the_most_spin_Å": 4.65, "neighbours": "7 O at 2.03 to 2.27 Å", "spin_on_each_atom": {"HSE06": 0.008, "DD-PBE0": 0.008, "r²SCAN": 0.009, "PBEsol": 0.009}, "spin_in_its_sphere_in_HSE06": {"s": 0.001, "d": 0.007}, "isotropic_a_MHz": {"HSE06": 22.8, "DD-PBE0": 23.1, "r²SCAN": 21.9, "PBEsol": 23.5}, "axial_b_MHz": {"HSE06": 0.73, "DD-PBE0": 0.74, "r²SCAN": 0.67, "PBEsol": 0.81}, "principal_values_in_HSE06_MHz": [24.3, 22.4, 21.8], "axis_of_b_in_HSE06": "0.45 0.79 -0.41"}, {"nucleus": "¹⁷O", "count": 1, "place_Å": "-1.60 -2.34 0.18", "from_the_nearest_atom_with_the_most_spin_Å": 2.55, "neighbours": "4 Hf at 2.12 to 2.21 Å", "spin_on_each_atom": {"HSE06": 0.039, "DD-PBE0": 0.039, "r²SCAN": 0.039, "PBEsol": 0.038}, "spin_in_its_sphere_in_HSE06": {"s": 0.002, "p": 0.015}, "isotropic_a_MHz": {"HSE06": -15.2, "DD-PBE0": -14.9, "r²SCAN": -19.1, "PBEsol": -11.5}, "core's_part_of_a_in_HSE06_MHz": 2.53, "axial_b_MHz": {"HSE06": -4.14, "DD-PBE0": -4.16, "r²SCAN": -4.35, "PBEsol": -3.94}, "principal_values_in_HSE06_MHz": [-23.4, -11.0, -11.0], "axis_of_b_in_HSE06": "0.58 0.61 -0.53", "quadrupole_coupling_eQVzz/h_MHz": {"HSE06": -1.38, "DD-PBE0": -1.38, "r²SCAN": -1.38, "PBEsol": -1.35}, "η_in_HSE06": 0.66}, {"nucleus": "¹⁷⁷Hf", "count": 1, "place_Å": "0.07 -1.53 1.39", "from_the_nearest_atom_with_the_most_spin_Å": 2.59, "neighbours": "7 O at 2.13 to 2.21 Å and 1 H at 2.45 Å", "spin_on_each_atom": {"HSE06": 0.202, "DD-PBE0": 0.198, "r²SCAN": 0.196, "PBEsol": 0.179}, "spin_in_its_sphere_in_HSE06": {"s": 0.002, "p": 0.005, "d": 0.187}, "isotropic_a_MHz": {"HSE06": -0.72, "DD-PBE0": 0.27, "r²SCAN": -5.22}, "axial_b_MHz": {"HSE06": 10.5, "DD-PBE0": 10.6, "r²SCAN": 9.42, "PBEsol": 9.97}, "principal_values_in_HSE06_MHz": [20.2, -11.5, -10.8], "axis_of_b_in_HSE06": "-0.02 -0.22 0.98"}], "agreement_between_methods": {"about": "Each is against HSE06. The overlap is 1 − Σ|s − s′|/Σ(|s| + |s′|) over all atoms, and is 1 where their spins are the same. The counts and the mean are over the shells above that have a principal value of 5 MHz or more in HSE06, and the mean is of the changes' sizes, in the principal value whose axis lies nearest to that of HSE06's largest. DD-PBE0 has nearly HSE06's share of exact exchange in this host, so their agreement is little test.", "DD-PBE0": {"overlap_of_the_atoms'_spins": 0.99, "shells_with_the_same_sign_of_a": "6 of 7", "same_strongest_shell": true, "mean_change_in_the_largest_principal_value_percent": 2}, "r²SCAN": {"overlap_of_the_atoms'_spins": 0.98, "shells_with_the_same_sign_of_a": "7 of 7", "same_strongest_shell": true, "mean_change_in_the_largest_principal_value_percent": 14}, "PBEsol": {"overlap_of_the_atoms'_spins": 0.93, "shells_with_the_same_sign_of_a": "6 of 7", "same_strongest_shell": true, "mean_change_in_the_largest_principal_value_percent": 12}}, "host_crystal": {"space_group": "Pca2_1", "primitive_cell_Å": ["0.0000 5.0301 0.0000", "0.0000 0.0000 5.0588", "5.2461 0.0000 0.0000"], "supercell_matrix": [[-2, 1, -1], [1, -2, -1], [-1, -2, 1]], "nearest_image_Å": 12.4}, "run_times": ["a rough start in PBEsol or PBEsol+U, an HSE06 relaxation, and the couplings in HSE06 and then in the three other methods, in VASP (146 atoms): 6,673 s on 16 vCPUs (AMD EPYC)."]}